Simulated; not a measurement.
{"formula": "Ca2HfZrO6", "space_group": "P2_1/c", "property": "point defect", "of": {"defect": "F on O's site", "site": ["O", "4e", 0.3549, 0.0401, 0.2489]}, "method": {"name": "HSE06 supercell at one k-point, with the atoms held where r²SCAN left them after a search in PBEsol, and corrected for its size", "program": "VASP 6.6.1, with our DFT code for the band gap and the permittivities, and pydefect 0.10.1 for the correction"}, "notes": ["Only the nearest neighbours are listed, so longer bonds may be left out.", "The remaining notes are on the crystal's structure and ground state.", "The gap in r²SCAN is typically 20 to 30% too narrow, by our tests."], "caution": "Some of these results are doubtful; see the notes after them.", "structure": {"cell": {"a": 5.567, "b": 5.753, "c": 9.737, "beta": 124.85}, "sites": [["Ca", "4e", 0.2367, 0.051, 0.7501], ["Hf", "2a", 0, 0, 0], ["Zr", "2d", 0.5, 0, 0.5], ["O", "4e", 0.1407, 0.2016, 0.4436], ["O", "4e", 0.2449, 0.6998, 0.444], ["O", "4e", 0.3549, 0.0401, 0.2489]], "relaxed_in": "r²SCAN", "starting_structure": "a calculated one from the Alexandria database"}, "values": {"host_band_gap_eV": 5.86, "stable_charges": [1, 0], "further_charges_may_be_stable": true, "transition_levels": [{"charges": "+1/0", "above_valence_band_eV": null, "below_conduction_band_eV": null}]}, "ground_state": {"method": "r²SCAN", "program": "our DFT code", "energy_above_hull_meV_per_atom": 0, "magnetic_order": "none"}, "notes_on_the_results": {"notes": ["Charges from +1 to −1 were calculated, in a supercell of 80 atoms whose images lie 11.1 Å apart. There, at one mean-value k-point, away from Γ, VASP relaxed 13 defect structures with PBEsol, and then, with r²SCAN, the best at each charge that the defect held. A relaxation stops, often at its first step in the second functional, once it is predicted to gain under 4 meV more in the first or 8 meV in the second, and that gain is counted. One that runs out of steps may have up to 50 meV left. The size correction (after Kumagai and Oba) uses a static permittivity of 27 to 45 by axis. Of three sites it is on the one that is lowest at a charge of +1, by 0.06 and 0.07 eV in PBEsol. Its other charges were started only there, and on another site its levels may differ.", "VASP then ran HSE06 on three of the defect's structures and on the perfect cell, with the atoms held. Those are the states that were stable in r²SCAN or might become so, and the hybrid hasn't tested any other charge. The valence-band top is the perfect cell's highest level, moved by r²SCAN's step from its k-point to the true top, and the gap of 5.9 eV is HSE06's by our DFT code. These values leave out spin–orbit coupling, which narrows the ground state's gap by 0.03 eV.", "As the Fermi level rises through the gap, the defect's charge goes from +1 to 0. (+1/0) isn't settled: at a charge of 0, the study in r²SCAN, with self-interaction taken out, traps its electron, and the hybrid binds it less than that study does, and by under 0.6 eV if at all, on a structure from that study. It isn't known whether the defect can turn negative.", "Counting from the valence-band top, the study from r²SCAN's energies, in the same gap, has (+1/0) at 5.39 eV. That study's energy at a charge of 0 isn't plain r²SCAN's, whose self-interaction tends to spread a carrier. The trapped electron's energy is taken from its orbital, as calculated in the same structure without that carrier.", "At a charge of +1, it has 1 Hf at 2.24 Å, 1 Zr at 2.29 Å and 2 Ca at 2.38 to 2.52 Å, where O had 1 Hf at 2.09 Å, 1 Zr at 2.10 Å and 2 Ca at 2.33 to 2.44 Å.", "With self-interaction taken out, the study in r²SCAN traps an electron 0.46 eV from the conduction-band bottom, at a charge of 0. Methods can differ by half an eV or more on such a carrier, even on one structure.", "These further numbers aren't settled. A state at a charge of 0 isn't counted, since a carrier is bound less than in r²SCAN with its self-interaction taken out. If it is counted, then by HSE06's own states, at +1, 0 and −1, (+1/0) lies 0.04 eV inside the conduction band.", "No starting structure put a second electron into the first one's distortion, so a state with two may lie lower than any here, which would deepen its level or add one.", "HSE06 often makes so wide a gap too narrow, by a few tenths of an eV or, in the widest, by over 2 eV, so levels may lie further from one edge or both than is given, and one just inside the true gap may be missed."], "on_the_method": {"known_error": "Twenty donors' levels were 0.13 eV from measured ones on average, but the eight deeper than 0.1 eV were 0.3 off and the worst 1.2."}}, "run_times": {"this_property": ["Our DFT code, r²SCAN single point (20 atoms, 36 k-points): 16 s on 4 vCPUs (Intel Xeon).", "Our DFT code, HSE06 single point with band energies (20 atoms, 24 k-points, bands at 3 k-points): 71 s on 16 vCPUs (AMD EPYC).", "Our DFT code, r²SCAN single point with band energies (20 atoms, 72 k-points, bands at 4 k-points): 28 s on 4 vCPUs (Intel Xeon).", "Our DFT code, r²SCAN DFPT Γ-point phonons, permittivity and Born charges with their ground state (20 atoms, 36 k-points, further k-points of its own for the field's response): 61 s on 16 vCPUs (AMD EPYC).", "pydefect, finite-size charge corrections, 20 runs: 2 to 3 s each on 4 vCPUs (AMD EPYC), summing to 45 s.", "Its runs, timed or not, include those on the perfect crystal, and the semilocal search for the defect's structures."]}}